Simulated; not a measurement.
{"formula": "Y2Pt4Ga3", "space_group": "Cmce", "property": "plasma frequency and Fermi velocity", "method": {"name": "r²SCAN", "program": "The DFT code and BoltzTraP2 26.3.1", "known_error": "In our tests on 28 metals, its plasma frequencies missed the measured ones by 13% in the median and were mostly too high, most of all in the magnets Fe and FeSn, at 1.7 and 2.6 times the measured."}, "notes": ["BoltzTraP2 interpolated the bands from 1994 irreducible k-points. The sums over the Fermi surface are at 300 K, without spin–orbit coupling. The plasma frequency is Drude's, unscreened. All electrons are taken to have one mean free path λ, which isn't calculated. Correlations that make electrons heavier are left out."], "values": {"plasma_frequency_eV": 3.43, "rms_fermi_velocity_1e5_m_per_s": 4.24, "resistivity_times_mean_free_path_1e-16_ohm_m2": 18.8, "lowest_plasma_frequency_eV": 3.4, "highest_plasma_frequency_eV": 3.45, "resistivity_times_mean_free_path_along_best_axis_1e-16_ohm_m2": 18.2, "resistivity_times_mean_free_path_along_worst_axis_1e-16_ohm_m2": 19.3}, "structure": {"cell": {"a": 5.573, "b": 15.225, "c": 7.551}, "sites": [["Y", "8f", 0, 0.1069, 0.4089], ["Pt", "8e", 0.25, 0.4399, 0.25], ["Pt", "8f", 0, 0.1814, 0.0238], ["Ga", "4a", 0, 0, 0], ["Ga", "8e", 0.25, 0.269, 0.25]], "relaxed_in": "r²SCAN", "starting_structure": "a calculated one from the Alexandria database"}, "ground_state": {"method": "r²SCAN", "program": "dft", "energy_above_hull_meV_per_atom": 6, "magnetic_order": "none"}, "notes_on_the_results": {"notes": ["The plasma frequency is 3.45 eV along c, 3.44 along b and 3.40 along a, with a root mean square of 3.43. On their own k-mesh, these sums have 0.45 states per eV and atom at the Fermi level.", "The resistivity times λ is 18.2 × 10⁻¹⁶ Ω m² along a, 18.9 along b and 19.3 along c, with a harmonic mean of 18.8."]}, "run_times": {"this_property": ["r²SCAN single point with band energies, 11 runs (18 atoms, 160 k-points): from 16 s (bands at 50 k-points) to 60 s (bands at 665 k-points) on 16 vCPUs, summing to 8.1 min.", "BoltzTraP2, band interpolation and Boltzmann transport, 5 runs (18 atoms, 7 bands): from 3 s (122 irreducible k-points) to 21 s (1,994 irreducible k-points) on 4 vCPUs (AMD EPYC), summing to 38 s.", "Together these used 2.2 vCPU-hours."]}}